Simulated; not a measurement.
{"step": "CHCHCHCHCHCHO* + O* → CHCHCHCHCHCO* + OH*", "face": "Rh(111)", "about": "Part of a network of reactions for the thermal atomic layer deposition of Rh on itself. The slab was cut from the crystal at rev-vdW-DF2's lattice (a = 3.811 Å), and is 6.6 Å thick, with its lowest 50% of atoms held. In rev-vdW-DF2's tests of this slab with Cl, CO and an adatom, a finer k-mesh than the energies' moved an energy of adsorption by up to 0.01 eV (0.6%), a wider cell (where the site was the same) by 0.04 eV (2.1%), and more held layers by 0.06 eV (3.0%), where the percentages are of those energies' mean size. The clean slab has no moment in rev-vdW-DF2, but r²SCAN+rVV10 has a magnetic state that is 3 meV an atom lower, which isn't used.", "method": "Plane-wave PAW DFT in our DFT code. rev-vdW-DF2 made the structures and vibrations, from starts that learned potentials proposed, and r²SCAN+rVV10, optB88-vdW and RPBE are single points on those structures. optB88-vdW is close kin to rev-vdW-DF2, so their agreement shows little, and RPBE has no dispersion, so it binds large fragments too weakly. A star marks what is adsorbed. Each fragment is alone in its cell on a clean face, where a film that grows is crowded and rough. Energies are electronic, with no zero-point energy unless they say so. The slab is Rh64, with its lowest 32 atoms held, in a cell of 1.01 nm² by 22.5 Å, with a dipole correction. Its k-mesh is 2×2 shifted for structures and 3×3 shifted for energies, which are extrapolated from a Gaussian smearing of 0.2 eV. Each energy had a search for lower electronic states. rev-vdW-DF2's also tested for a magnet, and the other methods have spin only where it found one. Wavenumbers are with the slab held still, so by the reduced mass the stretch of a bond to one of its atoms is too low, by up to about half where that atom is much the lighter. Reactants and products are each at their lowest found, and apart, from runs that aren't among those timed here. Atoms count as bonded within 1.22 times the sum of their covalent radii plus 0.1 Å, and hollows of different stacking aren't told apart.", "search": "The learned potential PET-MAD began 18 scans and 40 guesses with the bonds half made, and refined the lowest, which it also tried at 24 other places. Another learned potential climbed from 32 copies of the lowest tops. DFT tried 3 of the lowest paths, and a lower one may exist. Moves between sites and conformers are taken to be faster than the step. One calculator jumped between all these structures, which is the likely cause of any warning on its trajectory's energy.", "known_errors": ["Against 15 barriers of small molecules on Ru, Rh, Ir and NiAl, derived from measurements (three are those of functionals that match molecular beams, one of them RPBE), the mean absolute error was 0.41 eV (46% of the mean size) in rev-vdW-DF2, 0.50 (55%) in r²SCAN+rVV10, 0.35 (39%) in optB88-vdW and 0.16 (18%) in RPBE. On average rev-vdW-DF2 put the 7 from the gas 0.56 eV (77%) too low, the 5 splittings on the surface 0.29 eV (31%) too low and the 3 recombinations 0.28 eV (22%) too high. In rev-vdW-DF2, 29 differences between them of over 0.2 eV (0.87 on average) were 58% off, and 86% had the right sign. So rev-vdW-DF2 missed our pass mark (0.2 eV and 25%, with differences under 50% off and 85% right in sign). RPBE met it. Trends between faces are barely tested. No measured case had a halogen, a precursor or a large ligand, or was on Mo or a silicide.", "A random 162 steps were searched again on PET-MAD alone, about three times as hard and from another seed. In rev-vdW-DF2 its top was over 0.1 eV lower (about 14% of a typical barrier) in 24, and that much higher in 11. Only 10 of the lower ones were converged saddles that lead to the products, and those were at most 0.5 eV lower.", "As a test of the program alone, VASP made r²SCAN+rVV10 single points on the same structures for 1099 steps of smaller fragments without spin. Its barriers differed from our DFT code's by a mean 0.004 eV (0.6% of their mean size), and by at most 0.03."], "outcome": "The top is a saddle that was converged on DFT's forces, with a negative curvature along its mode. DFT relaxations from its two sides gave the structures before and after it. Those could stop at 0.05 eV/Å, so either may be a shelf and no true minimum.", "top_above_the_reactants_eV": {"rev-vdW-DF2": 1.46, "r²SCAN+rVV10": 1.62, "optB88-vdW": 1.51, "RPBE": 1.49, "range": "0.16 eV, 11% of their mean size (0.16 eV without RPBE)"}, "reaction_energy_eV": {"rev-vdW-DF2": -0.06, "r²SCAN+rVV10": -0.08, "optB88-vdW": -0.01, "RPBE": -0.07, "range": "0.07 eV, of values near zero (0.07 eV without RPBE)", "signs": "too near zero to tell"}, "rates": {"about": "By transition-state theory, at kT/h over the highest in free energy of the top and the two sides, with no tunnelling, diffusion or count of equivalent paths. Where two fragments meet, a constant is per site, and is to be multiplied by both coverages. The adsorbate's atoms vibrate harmonically on a rigid slab, with imaginary modes and those under 50 cm⁻¹ raised to that, which understates the entropy of what is loosely bound.", "°C": [200, 300, 400], "forward": {"rev-vdW-DF2_zero_point_change_to_the_top_eV": -0.17, "rev-vdW-DF2_prefactor_over_the_top_at_300_°C_per_s": "1.1e+13", "log10_rate_constant_per_s": {"rev-vdW-DF2": [-0.8, 1.7, 3.4], "r²SCAN+rVV10": [-2.4, 0.3, 2.3], "optB88-vdW": [-1.2, 1.3, 3.1], "RPBE": [-1.0, 1.5, 3.3], "range": [1.6, 1.4, 1.1], "range_without_RPBE": [1.6, 1.4, 1.1]}}, "backward": {"rev-vdW-DF2_zero_point_change_to_the_top_eV": -0.14, "rev-vdW-DF2_prefactor_over_the_top_at_300_°C_per_s": "4.9e+12", "log10_rate_constant_per_s": {"rev-vdW-DF2": [-2.1, 0.5, 2.3], "r²SCAN+rVV10": [-3.9, -1.0, 1.0], "optB88-vdW": [-1.9, 0.6, 2.4], "RPBE": [-2.4, 0.2, 2.1], "range": [2.0, 1.6, 1.4], "range_without_RPBE": [2.0, 1.6, 1.4]}}}, "in_rev-vdW-DF2": {"apart": {"CHCHCHCHCHCHO*": "C to 3 Rh; C to 1 Rh (×5); O to 2 Rh", "O*": "O to 3 Rh", "CHCHCHCHCHCO*": "C to 3 Rh (×2); C to 1 Rh (×4); O to 1 Rh", "OH*": "O to 3 Rh"}, "along_the_path": {"before": {"eV_against_the_top_on_the_structures_mesh": -1.38, "parting_C11–H12_Å": 1.1, "forming_H12–O14_Å": 2.38, "bonded": "C to 3 Rh; C to 1 Rh (×5); O to 1 Rh; O to 3 Rh"}, "top": {"eV_against_the_top_on_the_structures_mesh": 0.0, "parting_C11–H12_Å": 1.51, "forming_H12–O14_Å": 1.15, "bonded": "C to 3 Rh; C to 1 Rh (×5); O to 1 Rh; O to 2 Rh"}, "after": {"eV_against_the_top_on_the_structures_mesh": -1.36, "parting_C11–H12_Å": 2.36, "forming_H12–O14_Å": 1.01, "bonded": "C to 3 Rh; C to 1 Rh (×5); O to 2 Rh"}}, "at_the_top": {"bonds_to_the_slab_Å": {"C1–Rh(s)": [2.02, 2.14, 2.46], "C3–Rh(s)": [2.2], "C5–Rh(s)": [2.16], "C7–Rh(s)": [2.23], "C9–Rh(s)": [2.23], "C11–Rh(s)": [2.11], "O13–Rh(s)": [2.07], "O14–Rh(s)": [2.06, 2.07]}, "own_bonds_Å": {"C1–C3": 1.44, "C3–C5": 1.47, "C5–C7": 1.44, "C7–C9": 1.46, "C9–C11": 1.44, "C11–O13": 1.29, "H12–O14": 1.15}, "bader_charge_e": -1.18, "bader_charges_e": {"C1": -0.27, "C3": -0.06, "C5": -0.06, "C7": -0.09, "C9": -0.07, "C11": 0.49, "O13": -1.0, "O14": -0.87}, "work_function_eV": {"clean": 5.43, "with_it": 4.77}, "d_band_centre_of_the_bonded_atoms_when_clean_eV": -1.77, "largest_move_of_a_slab_atom_Å": 0.14, "wavenumbers_cm-1": "1164i 128 143 193 221 270 296 305 314 335 359 412 429 449 471 503 530 631 717 735 791 828 855 893 915 950 1025 1084 1130 1156 1194 1228 1249 1331 1343 1358 1401 2798 2970 3000 3053 3060", "structure_Å": "C1 0.00 0.00 1.59; H2 -0.84 -0.52 2.11; C3 0.42 1.24 2.17; H4 -0.25 1.75 2.89; C5 1.82 1.69 2.16; H6 2.01 2.70 2.55; C7 2.91 0.76 2.12; H8 2.66 -0.29 2.29; C9 4.34 1.08 2.21; H10 5.00 0.30 2.59; C11 4.87 2.40 2.03; H12 6.36 2.61 2.05; O13 4.18 3.49 2.04; O14 7.37 2.89 1.57; Rh(s) 1.01 -0.86 0.08; Rh(s) -0.32 1.52 0.13; Rh(s) -1.70 -0.82 0.01; Rh(s) 2.37 1.50 0.09; Rh(s) 5.05 1.50 0.14; Rh(s) 3.73 3.89 0.06; Rh(s) 7.74 1.53 0.07; Rh(s) 6.48 3.88 0.00"}}, "run_times": ["a search for a fragment's poses with the learned potential PET-MAD (77 atoms): 639 s on 16 vCPUs (Intel Xeon).", "a search for a step's saddles with the learned potential PET-MAD (78 atoms): 1,608 s on 16 vCPUs (AMD EPYC).", "rev-vdW-DF2 search for a saddle and its ends in our DFT code, with the learned potential PET-MAD choosing the steps (78 atoms): 762 s on 16 vCPUs (AMD EPYC).", "rev-vdW-DF2 relaxation of a slab in our DFT code (64 atoms): 27 s on 16 vCPUs (AMD EPYC).", "rev-vdW-DF2 single point on a slab in our DFT code, with a search for lower electronic states, 3 runs (64 to 78 atoms): 21 to 300 s each on 16 vCPUs (AMD EPYC).", "r²SCAN+rVV10 single point on a slab in our DFT code, with a search for lower electronic states, 2 runs (64 to 78 atoms): 103 to 153 s each on 16 vCPUs (AMD EPYC).", "optB88-vdW single point on a slab in our DFT code, with a search for lower electronic states, 2 runs (64 to 78 atoms): 43 to 44 s each on 16 vCPUs (AMD EPYC).", "RPBE single point on a slab in our DFT code, with a search for lower electronic states, 2 runs (64 to 78 atoms): 26 to 113 s each on 16 vCPUs (AMD EPYC, Intel Xeon).", "searches for saddles and their ends with a learned potential, and not DFT (78 atoms): 19 s on one shared H100.", "rev-vdW-DF2 force constants of an adsorbate by finite differences in our DFT code, 3 runs (78 atoms): 434 to 613 s each on 16 vCPUs (Intel Xeon)."]}